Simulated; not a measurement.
{"formula": "Rb6I2BrCl2", "space_group": "C2/m", "property": "band gap", "method": {"name": "HSE06, without phonons or spin–orbit coupling", "program": "dft", "known_error": "In our tests HSE06 left no gap in two magnets that are measured to have one of about 1 eV or more."}, "notes": ["The calculation keeps the crystal's symmetry, so it could miss a gap that needs orbitals or charges to order, or atoms to pair.", "The remaining notes are on the crystal's structure and ground state.", "Without a U, r²SCAN+rVV10 can turn an insulating oxide or halide with moments into a metal.", "r²SCAN+rVV10 can give a metal moments that are too large, or that the real one lacks, and can choose the wrong order."], "structure": {"cell": {"a": 8.479, "b": 14.717, "c": 8.489, "beta": 108.88}, "sites": [["Rb", "4i", 0.277, 0, 0.269], ["Rb", "8j", 0.2489, 0.1675, 0.7265], ["I", "4g", 0, 0.1636, 0], ["Br", "2c", 0, 0, 0.5], ["Cl", "4h", 0, 0.331, 0.5]], "relaxed_in": "r²SCAN+rVV10", "starting_structure": "a calculated one from the Alexandria database"}, "values": {"band_gap_eV": 0.0}, "ground_state": {"method": "r²SCAN+rVV10", "program": "dft", "energy_above_hull_meV_per_atom": 45, "band_gap_eV": 0.0, "band_gap_with_spin_orbit_eV": 0.0, "magnetic_order": "ferromagnetic"}, "notes_on_the_results": {"notes": ["The bands touch, cross or nearly do, so any gap is under 0.05 eV.", "The band edges aren't followed once the gap has closed, so how far the bands overlap or have crossed is unknown.", "It isn't counted as a half-metal in HSE06: the majority spin has a gap of 1.21 eV, but the Fermi level lies at or beyond its lower edge."]}, "run_times": {"this_property": ["HSE06 single point with band energies (11 atoms, 36 k-points, bands at 4 k-points, spin-polarised): 42 s on 32 vCPUs (Intel Xeon)."]}}